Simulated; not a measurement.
{"material": "K₀.₅Na₀.₅NbO₃/PbSn₀.₇₅Ti₀.₂₅O₃ on KTaO₃(001)", "family": "junctions of perovskite oxides", "design": {"substrate": "KTaO3", "face": "001", "first": "K0.5Na0.5NbO3", "second": "PbSn0.75Ti0.25O3"}, "junction": "K₀.₅Na₀.₅NbO₃/PbSn₀.₇₅Ti₀.₂₅O₃ on KTaO₃(001)", "structure": "perovskite", "substrate": "KTaO₃", "face": "(001)", "method": {"program": "dft", "version": "0.2.0 for most permittivities and relaxations of superlattices", "settings": "PAW at 520 eV. Each layer is relaxed in r²SCAN as a strained bulk crystal. Its band edges are those of a dielectric-dependent hybrid, which is PBE0 with its share of exact exchange set once to the inverse of the layer's electronic permittivity in r²SCAN. r²SCAN adds the shifts from a finer k-mesh and from spin–orbit coupling. The potentials at the atoms of an r²SCAN superlattice line up the two layers, whose middles are held while the interfaces relax, and the barriers are the mean of its two interfaces'."}, "check_against_measurements": {"summary": "The barrier for holes was compared with five measured junctions (Schafranek et al., 2011; Treske et al., 2015; Baniecki et al., 2017; Kim et al., 2019; Hoffmann et al., 2026), which are too few for a verdict. Two of the five are photoemission values that their authors think 0.3 and 0.4 eV too small, and two more junctions were left out since laboratories disagree. Its mean error was 0.58 eV in a value, more than the measured values' mean size of 0.34 eV, and 0.43 eV in a change between two junctions, which beats predicting no change (0.73 eV) only through one of the five. Two barriers calculated as 1.1 eV were measured as 0.16 and 0.30 eV, and one calculated as −0.54 eV as 0.15 eV. HSE06, which hadn't been chosen beforehand, did better on the same five, with 0.37 eV in a value and 0.16 eV in a change. The barrier for electrons did worse than predicting no change, with a mean error of 1.2 eV on six junctions, whose values were derived from valence offsets and gaps, or from tunnelling fits that their authors call underestimates (Kim et al., 2017 and 2019; Cho et al., 2021). Alloys and the gaps are unchecked.", "properties": {"barrier for holes": {"bar": "missed, with too few cases, an error in a change of 0.43 eV, against a bar of 0.35 and 0.73 for predicting no change, and an error in a value of 0.58 eV, against a bar of 0.17", "least_change_taken_as_resolved": "0.75 eV"}}, "failed": {"barrier for electrons": "an error in a change of 0.83 eV, against a bar of 0.13 and 0.27 for predicting no change"}}, "warnings": "An alloy is one small ordered cell, the interfaces are undoped, and the atoms don't vibrate. Whether a layer could be grown, or would relax its strain, separate or take another structure, is untested. Each bulk layer keeps a centre of inversion, so a ferroelectric is calculated unpolarised. The superlattice's free planes can polarise. In five junctions with a titanate, barring their moves in the plane changed the r²SCAN line-up by up to 0.05 eV. Relaxed in the DFT code's r²SCAN, eleven alloys' lattice constants lay from 0.1% below to 0.8% above the interpolated ones, so an alloy's strains can be out by that much. Two B cations in equal amounts are in rock-salt order, whose gap may be far from a random alloy's. The layers share an AO plane at one interface and a BO₂ plane at the other, and the barriers are the mean of the two. Those planes leave no charge even where the cations' valences differ, so any electron gas is left out.", "definitions": "The barrier for electrons is the second layer's conduction edge less the first's, and that for holes is the first's valence edge less the second's. Of the four methods, the last is the result, and the only one that the check against measurements speaks of. The substrate only sets the lattice in the plane. Strain is positive under tension, against a lattice that in an alloy is interpolated linearly between calculated ones.", "barriers_from_the_first_layer_into_the_second_eV": {"r²SCAN": {"electrons": 1.302, "holes": -0.365}, "HSE06": {"electrons": 1.259, "holes": -0.566}, "dielectric-dependent hybrid": {"electrons": 1.211, "holes": -0.551}, "that hybrid with spin–orbit coupling": {"electrons": 0.973, "holes": -0.538}}, "calculated_alignment": "staggered (type II)", "layers": [{"material": "K₀.₅Na₀.₅NbO₃", "is_an_ordered_model_of_an_alloy": true, "strains_along_the_cell_vectors_in_the_plane_percent": [1.27, 1.27], "principal_strains_in_the_plane_percent": [1.27, 1.27], "strain_along_the_growth_percent": 0.64, "mean_bonds_A": {"Nb–O": 1.991}, "mean_B_O_B_angles_degrees": {"in the plane": 179.0, "across the plane": 179.9}, "electronic_permittivity_r2scan": 5.61, "share_of_exact_exchange": 0.178, "orbitals_of_the_edges_r2scan": {"valence": {"O 2p": 1.0}, "conduction": {"Nb 4d": 0.999}}, "gap_eV": {"r²SCAN": 1.984, "HSE06": 2.867, "dielectric-dependent hybrid": 3.005, "that hybrid with spin–orbit coupling": 2.963}, "structure_before_relaxing_A": {"symbols": ["O", "O", "O", "O", "O", "O", "O", "O", "O", "O", "O", "O", "Nb", "Nb", "Nb", "Nb", "K", "Na", "K", "Na"], "cell": [[5.643, 0.0, 0.0], [0.0, 5.643, 0.0], [0.0, 0.0, 7.820362]], "positions": [[1.269675, 1.551825, -0.195509], [4.091175, 1.269675, 0.195509], [1.551825, 4.373325, -0.195509], [4.373325, 4.091175, 0.195509], [0.28215, 0.0, 1.95509], [2.53935, 2.8215, 1.95509], [1.269675, 1.551825, 4.10569], [4.091175, 1.269675, 3.714672], [1.551825, 4.373325, 4.10569], [4.373325, 4.091175, 3.714672], [-0.28215, 0.0, 5.865271], [3.10365, 2.8215, 5.865271], [0.0, 0.0, 0.0], [2.8215, 2.8215, 0.0], [0.0, 0.0, 3.910181], [2.8215, 2.8215, 3.910181], [2.8215, 0.0, 1.95509], [0.0, 2.8215, 1.95509], [2.8215, 0.0, 5.865271], [0.0, 2.8215, 5.865271]]}, "structure_after_relaxing_A": {"symbols": ["O", "O", "O", "O", "O", "O", "O", "O", "O", "O", "O", "O", "Nb", "Nb", "Nb", "Nb", "K", "Na", "K", "Na"], "cell": [[5.643, 0.0, 0.0], [0.0, 5.643, 0.0], [0.0, 0.0, 7.93035]], "positions": [[1.398856, 1.422641, 7.928393], [4.244969, 1.423462, 0.000267], [1.398031, 4.219538, 7.930082], [4.244144, 4.220359, 0.001957], [0.001367, 0.001319, 1.982587], [2.819584, 2.820453, 1.982587], [1.398856, 1.422641, 3.967132], [4.244969, 1.423462, 3.964908], [1.398031, 4.219538, 3.965442], [4.244144, 4.220359, 3.963218], [5.641633, -0.001319, 5.947762], [2.823416, 2.822547, 5.947762], [0.0, 0.0, 0.0], [2.8215, 2.8215, -0.0], [0.0, 0.0, 3.965175], [2.8215, 2.8215, 3.965175], [2.821451, 9e-06, 1.982587], [0.000101, 2.821574, 1.982587], [2.821549, -9e-06, 5.947762], [-0.000101, 2.821426, 5.947762]]}}, {"material": "PbSn₀.₇₅Ti₀.₂₅O₃", "is_an_ordered_model_of_an_alloy": true, "strains_along_the_cell_vectors_in_the_plane_percent": [-1.17, -1.17], "principal_strains_in_the_plane_percent": [-1.17, -1.17], "strain_along_the_growth_percent": 1.4, "mean_bonds_A": {"Sn–O": 2.057, "Ti–O": 1.976}, "mean_B_O_B_angles_degrees": {"in the plane": 162.3, "across the plane": 166.1}, "electronic_permittivity_r2scan": 5.93, "share_of_exact_exchange": 0.169, "orbitals_of_the_edges_r2scan": {"valence": {"O 2s": 0.006, "O 2p": 0.7, "Sn 5p": 0.009, "Pb 6s": 0.279, "Pb 6p": 0.005}, "conduction": {"O 2s": 0.042, "O 2p": 0.094, "Sn 5s": 0.007, "Sn 5p": 0.04, "Ti 3d": 0.641, "Pb 6s": 0.015, "Pb 6p": 0.162}}, "gap_eV": {"r²SCAN": 2.922, "HSE06": 3.56, "dielectric-dependent hybrid": 3.665, "that hybrid with spin–orbit coupling": 3.398}, "structure_before_relaxing_A": {"symbols": ["O", "O", "O", "O", "O", "O", "O", "O", "O", "O", "O", "O", "Sn", "Sn", "Sn", "Ti", "Pb", "Pb", "Pb", "Pb"], "cell": [[5.643, 0.0, 0.0], [0.0, 5.643, 0.0], [0.0, 0.0, 8.132389]], "positions": [[1.269675, 1.551825, -0.203314], [4.091175, 1.269675, 0.203314], [1.551825, 4.373325, -0.203314], [4.373325, 4.091175, 0.203314], [0.282144, 0.0, 2.033097], [2.539356, 2.8215, 2.033097], [1.269675, 1.551825, 4.269508], [4.091175, 1.269675, 3.862881], [1.551825, 4.373325, 4.269508], [4.373325, 4.091175, 3.862881], [-0.282144, 0.0, 6.099292], [3.103644, 2.8215, 6.099292], [0.0, 0.0, 0.0], [2.8215, 2.8215, 0.0], [0.0, 0.0, 4.066195], [2.8215, 2.8215, 4.066195], [2.8215, 0.0, 2.033097], [0.0, 2.8215, 2.033097], [2.8215, 0.0, 6.099292], [0.0, 2.8215, 6.099292]]}, "structure_after_relaxing_A": {"symbols": ["O", "O", "O", "O", "O", "O", "O", "O", "O", "O", "O", "O", "Sn", "Sn", "Sn", "Ti", "Pb", "Pb", "Pb", "Pb"], "cell": [[5.643, 0.0, 0.0], [0.0, 5.643, 0.0], [-0.048546, -0.02102, 8.187818]], "positions": [[1.052521, 1.69898, 8.192195], [3.93855, 1.115753, 0.18748], [1.655904, 4.506226, 8.000338], [4.541933, 3.922999, -0.004377], [0.174506, -0.199666, 2.048752], [2.646775, 2.97782, 2.087785], [1.516827, 1.33707, 4.084957], [4.25658, 1.519374, 3.912262], [1.337874, 4.102606, 4.275556], [4.077627, 4.28491, 4.102861], [5.419948, 0.178646, 6.139066], [2.947679, 2.64416, 6.100034], [0.0, 0.0, 0.0], [2.8215, 2.8215, -0.0], [-0.024273, -0.01051, 4.093909], [2.797227, 2.81099, 4.093909], [2.772013, -0.056174, 2.125079], [0.039682, 2.847696, 2.075641], [2.822441, 0.035154, 6.06274], [-0.088228, 2.774283, 6.112178]]}}], "superlattice": {"thicknesses_A": {"K₀.₅Na₀.₅NbO₃": 21.8, "PbSn₀.₇₅Ti₀.₂₅O₃": 26.6}, "atoms_held": [1, 3, 6, 8, 11, 14, 17, 20, 23, 26, 29, 31, 34, 36, 39, 42, 45, 48, 51, 53, 56, 59, 63, 66, 70, 73, 76, 79, 82, 85, 89, 92, 95, 98, 102, 105, 108, 111, 115, 118], "structure_before_relaxing_A": {"symbols": ["O", "O", "O", "O", "O", "O", "O", "O", "O", "O", "O", "O", "O", "O", "O", "O", "O", "O", "O", "O", "O", "O", "O", "O", "O", "O", "O", "O", "O", "O", "O", "O", "O", "Nb", "Nb", "Nb", "Nb", "Nb", "Nb", "Nb", "Nb", "Nb", "Nb", "Nb", "K", "K", "K", "Na", "Na", "Na", "K", "K", "Na", "Na", "Na", "O", "O", "O", "O", "O", "O", "O", "O", "O", "O", "O", "O", "O", "O", "O", "O", "O", "O", "O", "O", "O", "O", "O", "O", "O", "O", "O", "O", "O", "O", "O", "O", "O", "O", "O", "O", "O", "O", "O", "Sn", "Sn", "Sn", "Sn", "Sn", "Sn", "Sn", "Sn", "Sn", "Sn", "Ti", "Ti", "Ti", "Pb", "Pb", "Pb", "Pb", "Pb", "Pb", "Pb", "Pb", "Pb", "Pb", "Pb", "Pb", "Pb"], "cell": [[5.643, 0.0, 0.0], [0.0, 5.643, 0.0], [-0.157774, -0.068315, 48.418871]], "positions": [[1.241082, 1.354326, 48.416914], [1.398856, 1.422641, 7.928393], [1.398856, 1.422641, 15.858743], [4.244969, 1.423462, 7.930617], [4.244969, 1.423462, 15.860967], [1.240256, 4.151223, 48.418603], [1.398031, 4.219538, 7.930082], [1.398031, 4.219538, 15.860432], [4.244144, 4.220359, 7.932307], [4.244144, 4.220359, 15.862657], [0.001367, 0.001319, 1.982587], [0.001367, 0.001319, 9.912937], [0.001367, 0.001319, 17.843287], [2.819584, 2.820453, 1.982587], [2.819584, 2.820453, 9.912937], [2.819584, 2.820453, 17.843287], [1.398856, 1.422641, 3.967132], [1.398856, 1.422641, 11.897482], [1.398856, 1.422641, 19.827832], [4.244969, 1.423462, 3.964908], [4.244969, 1.423462, 11.895258], [4.244969, 1.423462, 19.825608], [1.398031, 4.219538, 3.965442], [1.398031, 4.219538, 11.895792], [1.398031, 4.219538, 19.826142], [4.244144, 4.220359, 3.963218], [4.244144, 4.220359, 11.893568], [4.244144, 4.220359, 19.823918], [-0.001367, -0.001319, 5.947762], [-0.001367, -0.001319, 13.878112], [2.823416, 2.822547, 5.947762], [2.823416, 2.822547, 13.878112], [2.823416, 2.822547, 21.808462], [-0.0, -0.0, 0.0], [-0.0, -0.0, 7.93035], [-0.0, -0.0, 15.8607], [2.8215, 2.8215, 7.93035], [2.8215, 2.8215, 15.8607], [-0.0, -0.0, 3.965175], [-0.0, -0.0, 11.895525], [-0.0, -0.0, 19.825875], [2.8215, 2.8215, 3.965175], [2.8215, 2.8215, 11.895525], [2.8215, 2.8215, 19.825875], [2.821451, 9e-06, 1.982587], [2.821451, 9e-06, 9.912937], [2.821451, 9e-06, 17.843287], [0.000101, 2.821574, 1.982587], [0.000101, 2.821574, 9.912937], [0.000101, 2.821574, 17.843287], [2.821549, -9e-06, 5.947762], [2.821549, -9e-06, 13.878112], [-0.000101, 2.821426, 5.947762], [-0.000101, 2.821426, 13.878112], [-0.000101, 2.821426, 21.808462], [1.08893, 1.714745, 23.859794], [1.040384, 1.693725, 32.047612], [0.991838, 1.672705, 40.23543], [3.926414, 1.110498, 24.042897], [3.877868, 1.089478, 32.230715], [3.829322, 1.068458, 40.418533], [3.93855, 1.115753, 0.18748], [1.692313, 4.521991, 23.667937], [1.643767, 4.500971, 31.855755], [1.595222, 4.479951, 40.043573], [4.529797, 3.917744, 23.85104], [4.481251, 3.896724, 32.038858], [4.432705, 3.875704, 40.226676], [4.384159, 3.854684, 48.414494], [0.162369, 5.438079, 25.904169], [0.113823, 5.417059, 34.091987], [0.065277, 5.396039, 42.279805], [2.634638, 2.972565, 25.943202], [2.586092, 2.951545, 34.13102], [2.537546, 2.930525, 42.318838], [1.50469, 1.331815, 27.940374], [1.456144, 1.310795, 36.128192], [1.407598, 1.289775, 44.31601], [4.244444, 1.514119, 27.767679], [4.195898, 1.493099, 35.955497], [4.147352, 1.472079, 44.143315], [1.325738, 4.097351, 28.130973], [1.277192, 4.076331, 36.318791], [1.228646, 4.055311, 44.506609], [4.06549, 4.279655, 27.958278], [4.016944, 4.258635, 36.146096], [3.968398, 4.237615, 44.333914], [5.456357, 0.194411, 21.806665], [5.407812, 0.173391, 29.994483], [5.359266, 0.152371, 38.182301], [5.31072, 0.131351, 46.370119], [2.935543, 2.638905, 29.955451], [2.886997, 2.617885, 38.143269], [2.838451, 2.596865, 46.331087], [-0.012137, -0.005255, 23.855417], [-0.060683, -0.026275, 32.043235], [-0.109229, -0.047295, 40.231053], [2.809364, 2.816245, 23.855417], [2.760818, 2.795225, 32.043235], [2.712272, 2.774205, 40.231053], [2.8215, 2.8215, -0.0], [-0.03641, -0.015765, 27.949326], [-0.084956, -0.036785, 36.137144], [-0.133502, -0.057805, 44.324962], [2.78509, 2.805735, 27.949326], [2.736544, 2.784715, 36.137144], [2.687998, 2.763695, 44.324962], [2.759877, 5.581571, 25.980496], [2.711331, 5.560551, 34.168314], [2.662784, 5.539531, 42.356132], [0.027545, 2.842441, 25.931058], [-0.021001, 2.821421, 34.118876], [-0.069547, 2.800401, 42.306694], [2.85885, 0.050919, 21.730339], [2.810304, 0.029899, 29.918157], [2.761759, 0.008879, 38.105975], [2.713213, -0.012141, 46.293793], [5.542636, 2.769028, 29.967595], [5.49409, 2.748008, 38.155413], [5.445544, 2.726988, 46.343231]]}, "structure_after_relaxing_A": {"symbols": ["O", "O", "O", "O", "O", "O", "O", "O", "O", "O", "O", "O", "O", "O", "O", "O", "O", "O", "O", "O", "O", "O", "O", "O", "O", "O", "O", "O", "O", "O", "O", "O", "O", "Nb", "Nb", "Nb", "Nb", "Nb", "Nb", "Nb", "Nb", "Nb", "Nb", "Nb", "K", "K", "K", "Na", "Na", "Na", "K", "K", "Na", "Na", "Na", "O", "O", "O", "O", "O", "O", "O", "O", "O", "O", "O", "O", "O", "O", "O", "O", "O", "O", "O", "O", "O", "O", "O", "O", "O", "O", "O", "O", "O", "O", "O", "O", "O", "O", "O", "O", "O", "O", "O", "Sn", "Sn", "Sn", "Sn", "Sn", "Sn", "Sn", "Sn", "Sn", "Sn", "Ti", "Ti", "Ti", "Pb", "Pb", "Pb", "Pb", "Pb", "Pb", "Pb", "Pb", "Pb", "Pb", "Pb", "Pb", "Pb"], "cell": [[5.643, 0.0, 0.0], [0.0, 5.643, 0.0], [-0.157774, -0.068315, 48.418871]], "positions": [[1.059602, 1.477849, 48.362904], [1.398856, 1.422641, 7.928393], [1.422225, 1.418088, 15.866272], [4.244969, 1.423462, 7.930617], [4.273375, 1.418951, 15.893758], [1.383471, 4.338617, 48.223031], [1.398031, 4.219538, 7.930082], [1.430289, 4.228469, 15.827001], [4.244144, 4.220359, 7.932307], [4.279404, 4.204295, 15.851901], [0.046402, -0.081512, 1.97109], [0.001367, 0.001319, 9.912937], [0.024788, -0.073604, 17.843058], [2.759802, 2.837688, 2.014941], [2.819584, 2.820453, 9.912937], [2.772904, 2.868551, 17.842301], [1.406612, 1.373674, 3.98054], [1.398856, 1.422641, 11.897482], [1.44793, 1.348218, 19.789994], [4.250437, 1.393661, 3.936804], [4.244969, 1.423462, 11.895258], [4.290185, 1.495877, 19.70449], [1.372574, 4.178188, 4.013749], [1.398031, 4.219538, 11.895792], [1.294108, 4.145728, 19.907935], [4.239623, 4.199992, 3.964362], [4.244144, 4.220359, 11.893568], [4.128032, 4.311611, 19.843455], [-0.015592, -0.034095, 5.948667], [-0.001367, -0.001319, 13.878112], [2.837521, 2.804317, 5.954373], [2.823416, 2.822547, 13.878112], [2.849068, 2.687278, 21.78701], [-0.000182, 0.012121, 0.037508], [0.0, 0.0, 7.93035], [-0.116299, -0.008395, 15.858346], [2.8215, 2.8215, 7.93035], [2.695553, 2.824058, 15.862261], [0.000116, 0.128035, 3.992563], [0.0, 0.0, 11.895525], [0.13024, -0.00512, 19.819969], [2.81486, 2.948576, 3.943619], [2.8215, 2.8215, 11.895525], [2.955712, 2.824221, 19.827053], [2.810465, 0.02989, 1.991014], [2.821451, 9e-06, 9.912937], [2.826179, 0.004496, 17.825757], [0.018228, 2.977382, 2.041374], [0.000101, 2.821574, 9.912937], [0.01048, 2.827837, 17.819359], [2.822366, 0.031379, 5.958282], [2.821549, -9e-06, 13.878112], [-0.004075, 2.960988, 5.983442], [-0.000101, 2.821426, 13.878112], [0.133461, 2.81123, 21.88661], [1.119644, 1.709978, 23.883889], [1.040384, 1.693725, 32.047612], [0.992886, 1.6686, 40.232737], [3.924728, 1.087997, 23.968457], [3.877868, 1.089478, 32.230715], [3.825999, 1.064003, 40.40777], [4.098697, 1.202027, -0.010644], [1.73573, 4.544266, 23.724367], [1.643767, 4.500971, 31.855755], [1.592147, 4.476086, 40.057814], [4.545948, 3.927083, 23.792074], [4.481251, 3.896724, 32.038858], [4.430717, 3.875425, 40.229853], [4.299214, 3.986907, 48.383295], [0.148356, 5.438864, 25.899708], [0.113823, 5.417059, 34.091987], [0.053577, 5.404384, 42.286665], [2.670112, 2.98661, 25.946474], [2.586092, 2.951545, 34.13102], [2.538284, 2.899604, 42.322943], [1.519886, 1.330285, 27.931201], [1.456144, 1.310795, 36.128192], [1.462398, 1.214837, 44.332355], [4.265979, 1.538549, 27.781261], [4.195898, 1.493099, 35.955497], [4.186594, 1.50515, 44.194675], [1.328777, 4.101751, 28.11666], [1.277192, 4.076331, 36.318791], [1.152566, 3.973708, 44.480775], [4.055324, 4.303825, 27.979985], [4.016944, 4.258635, 36.146096], [3.909837, 4.277592, 44.331622], [5.515654, 0.12442, 21.777662], [5.423354, 0.17988, 29.993914], [5.359266, 0.152371, 38.182301], [5.370646, -0.015148, 46.379298], [2.925446, 2.65074, 29.954779], [2.886997, 2.617885, 38.143269], [2.787229, 2.633357, 46.31046], [0.017143, -0.000752, 23.839575], [-0.060683, -0.026275, 32.043235], [-0.111819, -0.047787, 40.231837], [2.836161, 2.823452, 23.872826], [2.760818, 2.795225, 32.043235], [2.713137, 2.771234, 40.230906], [2.829821, 2.823386, -0.023733], [-0.033136, -0.010337, 27.946404], [-0.084956, -0.036785, 36.137144], [-0.136043, -0.061774, 44.335389], [2.801108, 2.802255, 27.962413], [2.736544, 2.784715, 36.137144], [2.692683, 2.759928, 44.332009], [2.755283, 5.56393, 25.998779], [2.711331, 5.560551, 34.168314], [2.660397, 5.545627, 42.34661], [0.054479, 2.850006, 25.884577], [-0.021001, 2.821421, 34.118876], [-0.057386, 2.804402, 42.311821], [2.947543, 0.051938, 21.933953], [2.808907, 0.014334, 29.916488], [2.761759, 0.008879, 38.105975], [2.710119, -4.7e-05, 46.29554], [5.556434, 2.76913, 29.959931], [5.49409, 2.748008, 38.155413], [5.479507, 2.795744, 46.369361]]}}, "run_times": ["r²SCAN relaxation of a strained layer in the DFT code, 4 runs (20 atoms): 26 to 125 s each on 16 vCPUs (AMD EPYC, Intel Xeon).", "r²SCAN bands and permittivity of a strained layer in the DFT code, 2 runs (20 atoms): 128 to 201 s each on 16 vCPUs (AMD EPYC, Intel Xeon).", "r²SCAN, HSE06, dielectric-dependent hybrid and spin–orbit levels of a strained layer in the DFT code, 2 runs (20 atoms): 136 to 242 s each on 16 vCPUs (AMD EPYC, Intel Xeon).", "r²SCAN relaxation of the superlattice (120 atoms): 456 s on 16 vCPUs (AMD EPYC)."]}